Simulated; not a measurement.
{"formula": "Y5NiRh4", "space_group": "P4/mmm", "property": "plasma frequency and Fermi velocity", "method": {"name": "r²SCAN", "program": "The DFT code and BoltzTraP2 26.3.1", "known_error": "In our tests on 28 metals, its plasma frequencies missed the measured ones by 13% in the median and were mostly too high, most of all in the magnets Fe and FeSn, at 1.7 and 2.6 times the measured."}, "notes": ["BoltzTraP2 interpolated the bands from 675 irreducible k-points. The sums over the Fermi surface are at 300 K, without spin–orbit coupling. The plasma frequency is Drude's, unscreened. All electrons are taken to have one mean free path λ, which isn't calculated. Correlations that make electrons heavier are left out."], "values": {"plasma_frequency_eV": 4.07, "rms_fermi_velocity_1e5_m_per_s": 5.12, "resistivity_times_mean_free_path_1e-16_ohm_m2": 17.0, "lowest_plasma_frequency_eV": 3.45, "highest_plasma_frequency_eV": 5.09, "resistivity_times_mean_free_path_along_best_axis_1e-16_ohm_m2": 12.7, "resistivity_times_mean_free_path_along_worst_axis_1e-16_ohm_m2": 20.5}, "structure": {"cell": {"a": 3.394, "c": 17.178}, "sites": [["Y", "1a", 0, 0, 0], ["Y", "2g", 0, 0, 0.2013], ["Y", "2g", 0, 0, 0.4019], ["Ni", "1d", 0.5, 0.5, 0.5], ["Rh", "2h", 0.5, 0.5, 0.1008], ["Rh", "2h", 0.5, 0.5, 0.3019]], "relaxed_in": "r²SCAN", "starting_structure": "a calculated one from the Alexandria database"}, "ground_state": {"method": "r²SCAN", "program": "dft", "energy_above_hull_meV_per_atom": 14, "magnetic_order": "none"}, "notes_on_the_results": {"notes": ["The plasma frequency is 3.45 eV in the ab plane and 5.09 along c, with a root mean square of 4.07. On their own k-mesh, these sums have 0.48 states per eV and atom at the Fermi level.", "The resistivity times λ is 20.5 × 10⁻¹⁶ Ω m² in the ab plane and 12.7 along c, with a harmonic mean of 17.0."]}, "run_times": {"this_property": ["r²SCAN single point with band energies (10 atoms, 256 k-points, bands at 56 k-points): 21 s on 4 vCPUs (AMD EPYC).", "r²SCAN single point with band energies, 6 runs (10 atoms, 256 k-points): from 11 s (bands at 126 k-points) to 17 s (bands at 320 k-points) on 16 vCPUs (AMD EPYC), summing to 90 s.", "BoltzTraP2, band interpolation and Boltzmann transport, 4 runs (10 atoms, 9 bands): from 8 s (56 irreducible k-points) to 10 s (675 irreducible k-points) on 4 vCPUs (Intel Xeon), summing to 36 s.", "Together these used 28 vCPU-minutes."]}}